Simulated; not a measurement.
{"formula": "MgGaAl2", "space_group": "P4/mmm", "property": "plasma frequency and Fermi velocity", "method": {"name": "r²SCAN", "program": "The DFT code and BoltzTraP2 26.3.1", "known_error": "In our tests on 28 metals, its plasma frequencies missed the measured ones by 13% in the median and were mostly too high, most of all in the magnets Fe and FeSn, at 1.7 and 2.6 times the measured."}, "notes": ["BoltzTraP2 interpolated the bands from 270 irreducible k-points. The sums over the Fermi surface are at 300 K, without spin–orbit coupling. The plasma frequency is Drude's, unscreened. All electrons are taken to have one mean free path λ, which isn't calculated. Correlations that make electrons heavier are left out."], "values": {"plasma_frequency_eV": 9.72, "rms_fermi_velocity_1e5_m_per_s": 14.2, "resistivity_times_mean_free_path_1e-16_ohm_m2": 7.63, "lowest_plasma_frequency_eV": 9.68, "highest_plasma_frequency_eV": 9.78, "resistivity_times_mean_free_path_along_best_axis_1e-16_ohm_m2": 7.57, "resistivity_times_mean_free_path_along_worst_axis_1e-16_ohm_m2": 7.66}, "structure": {"cell": {"a": 4.068, "c": 4.163}, "sites": [["Mg", "1a", 0, 0, 0], ["Ga", "1c", 0.5, 0.5, 0], ["Al", "2e", 0, 0.5, 0.5]], "relaxed_in": "r²SCAN", "starting_structure": "a calculated one from the Alexandria database"}, "ground_state": {"method": "r²SCAN", "program": "dft", "energy_above_hull_meV_per_atom": 86, "magnetic_order": "none"}, "notes_on_the_results": {"notes": ["The plasma frequency is 9.68 eV in the ab plane and 9.78 along c, with a root mean square of 9.72. On their own k-mesh, these sums have 0.31 states per eV and atom at the Fermi level.", "The resistivity times λ is 7.66 × 10⁻¹⁶ Ω m² in the ab plane and 7.57 along c, with a harmonic mean of 7.63."]}, "run_times": {"this_property": ["r²SCAN single point with band energies, 3 runs (4 atoms, 600 k-points): from 7 s (bands at 112 k-points) to 11 s (bands at 320 k-points) on 4 vCPUs (AMD EPYC), summing to 26 s.", "BoltzTraP2, band interpolation and Boltzmann transport, 2 runs (4 atoms, 4 bands): 7 s (270 irreducible k-points) and 9 s (112 irreducible k-points) on 4 vCPUs (Intel Xeon).", "Together these used 2.8 vCPU-minutes."]}}